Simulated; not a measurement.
{"formula": "Ca2MnV2O8·2H2O", "space_group": "P-1", "property": "refractive index and optical absorption", "method": {"name": "r²SCAN+U by independent particles, moved to HSE06's gap, without excitons, local fields, phonons or spin–orbit coupling", "program": "dft", "known_error": "We have no test on magnets, and in our tests on 54 other crystals with direct gaps over 1.2 eV, it missed the refractive index measured below the gap by 3% on average."}, "notes": ["In a magnet one shift for all transitions is crude, and those within an ion's own shell, which colour many such crystals, are missing.", "The onsets share the error of HSE06's gap. In our tests on 44 magnetic insulators of 3d metals, HSE06 missed the measured gap, mostly an edge of absorption, by 0.7 eV on average, and was usually too wide.", "Coordinates of k are in the reciprocal axes of the conventional cell.", "The remaining notes are on the crystal's structure and ground state.", "In our tests on oxides of divalent Mn or Ni, the gap in r²SCAN with a U was mostly too narrow, by up to 1.8 eV.", "r²SCAN+U can choose the wrong magnetic order, or give one to a crystal that really has none."], "caution": "The crystal's structure or ground state is in some doubt; see the notes after the results.", "structure": {"cell": {"a": 5.736, "b": 5.809, "c": 6.781, "alpha": 90.63, "beta": 75.35, "gamma": 72.05}, "sites": [["Ca", "2i", 0.3167, 0.4112, 0.7617], ["Mn", "1a", 0, 0, 0], ["V", "2i", 0.3526, 0.247, 0.2319], ["O", "2i", 0.0727, 0.148, 0.6976], ["O", "2i", 0.1161, 0.3, 0.104], ["O", "2i", 0.2953, 0.4795, 0.4137], ["O", "2i", 0.3686, 0.7497, 0.9364], ["O", "2i", 0.3893, 0.9794, 0.3343], ["H", "2i", 0.0776, 0.7476, 0.3399], ["H", "2i", 0.1933, 0.0577, 0.5668]], "relaxed_in": "r²SCAN+U (U = 1.7 eV on Mn and 1 eV on V)", "starting_structure": "a calculated one from the Open Quantum Materials Database"}, "values": {"refractive_index_at_long_wavelengths": 1.91, "electronic_permittivity": 3.65, "refractive_index_at_589_nm": 1.96, "refractive_index_at_589_nm_by_polarisation": {"at 14° from c": 1.93, "at 35° from b": 1.95, "at 14° from a": 2.0}, "birefringence_at_long_wavelengths": 0.049, "birefringence_at_589_nm": 0.063, "abbe_number": 24, "onset_of_direct_absorption_at_1_per_μm_eV": 3.67, "onset_above_band_gap_eV": 0.16, "onset_of_direct_absorption_at_10_per_μm_eV": 3.77, "direct_absorption_at_589_nm_per_μm": 0, "efficiency_of_an_ideal_solar_cell_0.5_μm_thick_by_direct_absorption_percent": 0.6}, "ground_state": {"method": "r²SCAN+U", "program": "dft", "energy_above_hull_meV_per_atom": 0, "magnetic_order": "ferromagnetic", "kind_of_order_is_decided_in_this_method": false}, "notes_on_the_results": {"notes": ["Every transition is moved up by 1.08 eV, which makes the least direct gap 3.67 eV, as in HSE06. The band gap in HSE06 is 3.51 eV, and without phonons nothing is absorbed between the two.", "The transition across r²SCAN+U's least direct gap, at a point near k = (−0.41, 0.22, 0.06), is weak: its Kane energy 2|p|²/m is 0.15 eV, as a mean over polarisations. The first transition at that point whose mean Kane energy is 1 eV or more lies 2.22 eV higher.", "The polarisations' onsets lie close together: their spread, from where one reaches 1 per μm to where all do, is 0.07 eV.", "Up to 11 eV, the mean ε₂, smoothed by 0.1 eV, has peaks of 1.2 at 3.9 eV, 3.8 at 5.9 eV and 4.8 at 8.8 eV.", "The remaining notes are on the crystal's structure and ground state.", "The magnetic order is undecided, since the lowest states are too close to rank with confidence."]}, "run_times": {"this_property": ["HSE06 single point with band energies (19 atoms, 40 k-points, bands at 5 k-points, spin-polarised): 29 s on 16 vCPUs (AMD EPYC).", "r²SCAN+U single point with independent-particle optics (19 atoms, 240 k-points, 120-point k-mesh for the optics, 139 bands, k·p interpolation between the k-points, spin-polarised): 2.0 min on 16 vCPUs (Intel Xeon).", "r²SCAN+U single point with independent-particle optics (19 atoms, 240 k-points, 1 k-point for the optics, 53 empty bands, spin-polarised): 67 s on 16 vCPUs (Intel Xeon).", "Together these used 58 vCPU-minutes."]}}